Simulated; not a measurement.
{"formula": "Ta2VFe5B2", "space_group": "P4/mbm", "property": "relaxed structure and formation energy", "method": {"name": "r²SCAN", "program": "dft", "known_error": "On magnetic metals in our tests, it missed measured formation enthalpies by 0.08 eV per atom and volumes by 2% on average. Its competing phases and elements may have used any of our builds. Put on one zero, their energies agreed within 0.13 meV per atom in nine of ten, but about one magnetic run in fifty ended in another state."}, "notes": ["A learned potential took the relaxation's first steps, and DFT finished it. No distortion of lower symmetry was looked for, except any that an order of spins or orbitals brings, so the crystal may be unstable against one.", "The values with spin–orbit coupling rest on a further run, with no atom moved and the spins started along c. All the others leave it out.", "The hull is built from a list of measured and predicted phases of these elements, in the same method. Most of those were relaxed by a learned potential and then loosely by DFT, which in a few left the potential's cell as it was.", "In our tests the cohesive energies of 22 transition metals missed by 0.4 eV per atom on average, and a compound carries its elements' errors in proportion.", "The states at the Fermi level are averaged over about 0.1 eV.", "A label such as Fe1 counts that element's sites, in the structure's order.", "Our list of phases has no other structure of this formula, so none was compared.", "r²SCAN puts the magnetic metals Cr, Fe and Co too low in energy beside many of their compounds, so one that has been made can seem unstable, most of all where that element is among its competing phases. In our tests, the formation energies of CoSb, Co₂P, Zr₂Co, HfCo₂, FeGe, FeSi and Cr₃Si lay about 0.1 to 0.2 eV per atom above measured ones, but those of Pt's alloys with Cr or Fe (CrPt₃, FePt, FePt₃ and Fe₃Pt) lay about as far below.", "r²SCAN can give a metal moments that are too large, or that the real one lacks, and can choose the wrong order."], "caution": "Some of these results are doubtful; see the notes after them.", "values": {"formation_energy_eV_per_atom": -0.282, "energy_above_hull_meV_per_atom": 136, "cohesive_energy_eV_per_atom": 5.91, "band_gap_eV": 0.0, "states_at_fermi_level_per_eV_per_atom": 0.32, "unenhanced_sommerfeld_coefficient_mJ_per_K2_per_mol_of_atoms": 0.76, "density_g_per_cm3": 10.89, "volume_Å3_per_atom": 10.89, "magnetic_order": "ferrimagnetic", "kind_of_order_is_decided_in_this_method": false, "net_moment_μB_per_formula_unit": 0.34, "formation_energy_with_spin_orbit_eV_per_atom": -0.284, "band_gap_with_spin_orbit_eV": 0.0, "states_at_fermi_level_with_spin_orbit_per_eV_per_atom": 0.32, "dimensions_of_bonding": 3, "is_polar": false, "nearest_neighbours_Å": {"Fe–B": 2.08, "V–Fe": 2.44, "Ta–B": 2.47}, "neighbours": {"Ta": "3 B (1 at 2.47 and 2 at 2.58 Å), 10 Fe (2 at 2.60, 4 at 2.67 and 4 at 2.72 Å), 2 Ta at 2.97 Å and 2 V at 3.16 Å", "V": "8 Fe at 2.44 Å, 2 V at 2.97 Å and 4 Ta at 3.16 Å", "Fe1": "4 B at 2.08 Å, 4 Fe at 2.50 Å and 4 Ta at 2.60 Å", "Fe2": "2 B at 2.09 Å (90° apart), 2 V at 2.44 Å, 4 Fe (1 at 2.50, 1 at 2.61 and 2 at 2.75 Å) and 4 Ta (2 at 2.67 and 2 at 2.72 Å)", "B": "6 Fe (2 at 2.08 and 4 at 2.09 Å) and 3 Ta (1 at 2.47 and 2 at 2.58 Å)"}, "lowest_mixture_of_other_formulas": [{"formula": "VFe7", "space_group": "I4/mmm", "share_of_atoms": 0.5, "formation_energy_eV_per_atom": -0.08, "structure_is_from": "our own calculations"}, {"formula": "Ta2FeB2", "space_group": "P4/mbm", "share_of_atoms": 0.312, "formation_energy_eV_per_atom": -0.717}, {"formula": "Ta2VB2", "space_group": "P4/mbm", "share_of_atoms": 0.188, "formation_energy_eV_per_atom": -0.822, "structure_is_by_analogy": true}], "energy_above_that_mixture_meV_per_atom": 136}, "structure": {"cell": {"a": 8.569, "c": 2.965}, "sites": [["Ta", "4g", 0.1761, 0.6761, 0], ["V", "2a", 0, 0, 0], ["Fe", "2c", 0, 0.5, 0.5], ["Fe", "8j", 0.068, 0.2164, 0.5], ["B", "4g", 0.38, 0.88, 0]], "relaxed_in": "r²SCAN", "before_relaxation": {"source": "a calculated one from the Alexandria database", "space_group": "P4/mbm", "cell": {"a": 8.641, "c": 2.929}, "sites": [["Ta", "4g", 0.1758, 0.6758, 0], ["V", "2a", 0, 0, 0], ["Fe", "2c", 0, 0.5, 0.5], ["Fe", "8j", 0.0689, 0.2163, 0.5], ["B", "4g", 0.3792, 0.8792, 0]]}}, "notes_on_the_results": {"notes": ["The formation energy is relative to bcc Ta, bcc V, ferromagnetic bcc Fe and α-rhombohedral B.", "The relaxed crystal is itself among the listed phases, one from Alexandria.", "The magnetic order is undecided, since the lowest states are too close to rank with confidence."]}, "run_times": {"relaxation_and_ground_state": ["The learned potential PET-OMat, first guess at the structure, which DFT may not use (20 atoms): 9 s on 4 vCPUs (AMD EPYC).", "r²SCAN single point, 2 runs (20 atoms): 11 s (224 k-points, light settings) and 24 s (40 k-points, spin-polarised) on 4 vCPUs (AMD EPYC).", "r²SCAN single point, 71 runs (spin-polarised): from 10 s to 1.7 min (both of those: 20 atoms, 224 k-points, light settings) on 16 vCPUs, summing to 45 min.", "r²SCAN relaxation, 5 runs (20 atoms, spin-polarised): from 35 s (162 k-points, 8 steps) to 47 s (162 k-points, 7 steps) on 16 vCPUs (AMD EPYC), summing to 3.3 min.", "r²SCAN single point, 12 runs (spin-polarised, light settings): from 33 s (20 atoms, 162 k-points) to 14 min (40 atoms, 128 k-points) on 16 vCPUs (AMD EPYC), summing to 47 min.", "r²SCAN relaxation, 2 runs (40 atoms, 72 k-points, spin-polarised, 9 steps): 18 to 21 min each on 16 vCPUs (AMD EPYC).", "r²SCAN single point with band energies (20 atoms, 384 k-points, bands at 154 k-points, spin-polarised): 44 s on 16 vCPUs (AMD EPYC).", "r²SCAN single point with density of states (20 atoms, 108 k-points, 864-point k-mesh for the density of states, spin-polarised): 25 s on 16 vCPUs (AMD EPYC).", "r²SCAN+SOC single point with density of states (20 atoms, 108 k-points, 864-point k-mesh for the density of states): 77 s on 16 vCPUs (AMD EPYC).", "Together these used 36 vCPU-hours."]}}